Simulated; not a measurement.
{"formula": "LiIn3Cl6", "space_group": "Fm-3m", "property": "refractive index and optical absorption", "method": {"name": "r²SCAN+rVV10 by independent particles, moved to HSE06's gap, without excitons, local fields, phonons or spin–orbit coupling", "program": "dft", "known_error": "In our tests on 54 crystals with direct gaps over 1.2 eV, it missed the refractive index measured below the gap by 3% on average, while Abbe numbers were about a quarter too high, and absorption near the edge was often only half the measured."}, "notes": ["The onsets share the error of HSE06's gap. In our tests on 31 oxides and halides of Zn, Cd, Ga, In, Ge, Sn or Sb, HSE06's gap was nearly always narrower than the measured one, by 0.55 eV on average.", "The remaining notes are on the crystal's structure and ground state.", "The gap of a halide in r²SCAN+rVV10 is typically 25 to 35% too narrow, by our tests."], "structure": {"cell": {"a": 9.984}, "sites": [["Li", "4a", 0, 0, 0], ["In", "4b", 0.5, 0.5, 0.5], ["In", "8c", 0.25, 0.25, 0.25], ["Cl", "24e", 0.2496, 0, 0]], "relaxed_in": "r²SCAN+rVV10", "starting_structure": "a calculated one from the Open Quantum Materials Database"}, "values": {"refractive_index_at_long_wavelengths": 2.0, "electronic_permittivity": 3.98, "refractive_index_at_589_nm": 2.06, "abbe_number": 22, "onset_of_direct_absorption_at_1_per_μm_eV": 4.52, "onset_above_band_gap_eV": 1.01, "onset_of_direct_absorption_at_10_per_μm_eV": 4.78, "direct_absorption_at_589_nm_per_μm": 0, "efficiency_of_an_ideal_solar_cell_0.5_μm_thick_by_direct_absorption_percent": 0.0}, "ground_state": {"method": "r²SCAN+rVV10", "program": "dft", "energy_above_hull_meV_per_atom": 19, "magnetic_order": "none"}, "notes_on_the_results": {"notes": ["Every transition is moved up by 0.73 eV, which makes the least direct gap 4.39 eV, as in HSE06. The band gap in HSE06 is 3.52 eV, and without phonons nothing is absorbed between the two.", "The transition across r²SCAN+rVV10's least direct gap, at Γ, is forbidden or nearly so: its Kane energy 2|p|²/m is under 0.01 eV. The first transition at that point whose mean Kane energy is 1 eV or more lies 0.64 eV higher.", "Up to 11 eV, the mean ε₂, smoothed by 0.1 eV, has peaks of 1.9 at 4.9 eV, 7.5 at 6.4 eV and 4.6 at 7.7 eV."]}, "run_times": {"this_property": ["HSE06 single point (10 atoms, 4×4×4 k-mesh): 16 s on 16 vCPUs (Intel Xeon).", "r²SCAN+rVV10 single point with independent-particle optics (10 atoms, 4×4×4 k-mesh, 88 bands, k·p interpolation between the k-points): 29 s on 4 vCPUs (Intel Xeon).", "r²SCAN+rVV10 single point with independent-particle optics (10 atoms, 4×4×4 k-mesh, 1 k-point for the optics, 24 empty bands): 16 s on 4 vCPUs (Intel Xeon).", "Together these used 7.3 vCPU-minutes."]}}